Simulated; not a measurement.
{"formula": "TlFe(AsO4)2", "space_group": "I-4m2", "property": "orbital make-up of the electronic states", "method": {"name": "r²SCAN+U (U = 2.5 eV on Fe), with Löwdin's projections of the states", "program": "our DFT code", "known_error": "In our tests on eleven compounds of Cr to Ni, VASP's U, which acts on other orbitals than our DFT code's, gave the d states 1 to 9 points more of the valence edge, in one made the lowest empty state another band's, and moved the d states' centre up by up to 0.4 eV and the anion's p down by up to 0.6 in the five where those were compared, while another choice of orbitals often changes a share by 10 to 60% of itself."}, "notes": ["Our DFT code projects the states on free atoms' orbitals, made orthogonal by Löwdin's method, and our own script averages over energy, so counts and shares are approximate.", "A shell's centre is the mean energy of the middle 80% of its filled states, over all its element's atoms, and its marks are the means around their 10% and 90% points. Its count includes its share of the bonds, so a formally empty shell has one too.", "What a shell has below the lowest energy that is counted, as in the 2s bands of N, O and F, is left out, so its count can be short.", "Energies are from the valence-band top, and states are counted down to −12 eV, or −17 for Tl 6s and As 4s. A shell may have gaps between its marks, so its centre is a mean and needn't be a level. Weight in a distant band can pull a mark far out, and the centre too.", "The U lowers the filled states of the shell that it acts on and raises the empty ones, so these figures depend on its size.", "The shares of the highest filled and the lowest empty state are means over any states that are degenerate with them. Those within 0.3 eV can differ, since a flatter band nearby can outweigh that state.", "The rest of the states lies in shells that aren't named, such as most elements' outer s, or in no orbital, as between the atoms. Most metals' empty p shells aren't projected on, so their neighbours' counts and shares take in part of that weight.", "These states are calculated without spin–orbit coupling, which would split Tl 6p.", "The remaining notes are on the crystal's structure and ground state.", "In our tests on oxides, the gap in r²SCAN with a U missed measured ones by 0.5 eV on average, and was about as often too wide as too narrow.", "r²SCAN+U can choose the wrong magnetic order, or give one to a crystal that really has none."], "structure": {"cell": {"a": 6.809, "c": 6.17}, "sites": [["Tl", "2a", 0, 0, 0], ["Fe", "2c", 0, 0.5, 0.25], ["As", "2b", 0, 0, 0.5], ["As", "2d", 0, 0.5, 0.75], ["O", "8i", 0.1918, 0, 0.6757], ["O", "8i", 0.3222, 0, 0.0596]], "relaxed_in": "r²SCAN+U (U = 2.5 eV on Fe)", "starting_structure": "a calculated one from the Alexandria database"}, "values": {"filled_shells": {"Tl 6s": {"electrons_per_atom": 0.7, "centre_eV": -5.64, "lower_mark_eV": -8.3, "upper_mark_eV": -2.5}, "Tl 6p": {"electrons_per_atom": 0.7, "centre_eV": -3.63, "lower_mark_eV": -6.9, "upper_mark_eV": -1.3}, "Fe 3d": {"electrons_per_atom": 5.6, "centre_eV": -5.95, "lower_mark_eV": -6.9, "upper_mark_eV": -2.1}, "As 4s": {"electrons_per_atom": 0.5, "centre_eV": -8.32, "lower_mark_eV": -9.9, "upper_mark_eV": -5.6}, "As 4p": {"electrons_per_atom": 1.2, "centre_eV": -4.39, "lower_mark_eV": -6.4, "upper_mark_eV": -2.4}, "O 2p": {"electrons_per_atom": 5.0, "centre_eV": -2.26, "lower_mark_eV": -6.3, "upper_mark_eV": -0.4}}, "shares_within_0.3_eV_of_the_valence_band_top_percent": {"O 2p": 95, "Fe 3d": 2, "the rest": 3}, "shares_within_0.3_eV_of_the_conduction_band_bottom_percent": {"Fe 3d": 85, "O 2p": 11, "As 4p": 1, "the rest": 2}, "shares_of_the_highest_filled_state_percent": {"O 2p": 93, "Fe 3d": 1, "the rest": 6}, "shares_of_the_lowest_empty_state_percent": {"Tl 6s": 38, "O 2p": 15, "As 4s": 14, "Fe 3d": 2, "the rest": 32}}, "ground_state": {"method": "r²SCAN+U", "program": "our DFT code", "energy_above_hull_meV_per_atom": 91, "magnetic_order": "antiferromagnetic"}, "run_times": {"this_property": ["Our DFT code, r²SCAN+U single point with density of states (24 atoms, 75 k-points, 726-point k-mesh for the density of states, spin-polarised): 4.0 min on 16 vCPUs (Intel Xeon)."]}}